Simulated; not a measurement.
{"formula": "ZrFePt6", "space_group": "P4/mmm", "property": "magnetic ground state among collinear orders", "method": {"name": "r²SCAN", "program": "dft", "known_error": "On metals of V to Ni other than oxides and halides in our tests, it told rightly whether a magnet has a net moment or is an antiferromagnet in 82 of 96, made strong magnets' net moments 14% too large on average, and gave moments to 13 of 22 that have no magnetic order. Its competing phases and elements may have used any of our builds. Put on one zero, their energies agreed within 0.13 meV per atom in nine of ten, but about one magnetic run in fifty ended in another state."}, "notes": ["The moments are spins alone, and a site's is that within a sphere whose radius is about 0.4 of its atom's shortest bond.", "A label such as Pt3 counts that element's sites, in the structure's order.", "The values with spin–orbit coupling rest on a further run, with no atom moved and the spins started along c. All the others leave it out.", "r²SCAN puts the magnetic metals Cr, Fe and Co too low in energy beside many of their compounds, so one that has been made can seem unstable, most of all where that element is among its competing phases.", "Plain r²SCAN's moments in the antiferromagnetic metals that we tested were about right where the measured ones are large, but 1 to 2 μB too high where those are about 2 μB or less. Plain r²SCAN also gives moments, small or large, to many metals that have no magnetic order."], "caution": "Some of these results are doubtful; see the notes after them.", "structure": {"cell": {"a": 3.962, "c": 7.887}, "sites": [["Zr", "1a", 0, 0, 0], ["Fe", "1b", 0, 0, 0.5], ["Pt", "1c", 0.5, 0.5, 0], ["Pt", "1d", 0.5, 0.5, 0.5], ["Pt", "4i", 0, 0.5, 0.2568]], "relaxed_in": "r²SCAN", "starting_structure": "a calculated one from the Alexandria database"}, "values": {"magnetic_order": "antiferromagnetic", "kind_of_order_is_decided_in_this_method": true, "net_moment_μB_per_formula_unit": 0.0, "site_moments_μB": {"Fe": [3.66, -3.66], "Pt3": [0.06, -0.06, 0.0]}, "with_spin_orbit": {"sizes_of_spin_moments_μB": {"Fe": 3.64}}, "without_it_on_the_same_k_points": {"sizes_of_spin_moments_μB": {"Fe": 3.66}}, "list_of_orders": [{"order": "the ground state's order (spins opposed in half of the Fe–Fe pairs at 3.97 Å and none at 7.87 Å)", "energy_meV_per_magnetic_atom": -12.4}, {"order": "spins opposed in half of the Fe–Fe pairs at 3.97 Å and all at 7.87 Å", "energy_meV_per_magnetic_atom": -7.2}, {"order": "parallel spins", "energy_meV_per_magnetic_atom": 0}, {"order": "spins opposed in none of the Fe–Fe pairs at 3.97 Å and all at 7.87 Å", "energy_meV_per_magnetic_atom": 4.1}, {"order": "spins opposed in all of the Fe–Fe pairs at 3.97 Å and none at 7.87 Å", "energy_meV_per_magnetic_atom": 22}]}, "ground_state": {"method": "r²SCAN", "program": "dft", "energy_above_hull_meV_per_atom": 2}, "notes_on_the_results": {"notes": ["By their coarse meshes of k-points, the list's energies can be several meV off.", "Spins are opposed in half of the Fe–Fe pairs at 3.96 Å and in all at 5.60 Å. The spins form alternating (100) layers, 4.0 Å apart.", "This is the lowest state found from eight collinear starts. The list's distances and energies, per Fe, are from rougher runs with fewer k-points, on the structure relaxed from parallel spins. With the two compared states relaxed and with the full k-points, this state lies 15.1 meV per Fe below parallel spins. The list leaves out further states, from +37 up."]}}